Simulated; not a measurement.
{"formula": "In(OH)3", "space_group": "R-3", "property": "formation and cohesive energy", "units": {"formation energy": "eV per atom", "cohesive energy": "eV per atom"}, "notes": ["These energies are for 0 K, without zero-point motion, and without spin–orbit coupling unless their method names it.", "The starting structure is a calculated one from the Materials Project, with 28 atoms in the primitive cell.", "The real crystal is cubic, with each H in one of two places at random. This is an ordered model of it.", "A method without structure_from relaxed the crystal itself. Its time sums all of its runs on this crystal, with any search of magnetic orders. A method with structure_from starts from that ground state, whose runs its time leaves out, and so does one with relaxed_again_from, which then relaxes the crystal by its own method. Runs on elements and free atoms, which many crystals share, are mostly left out too. Machines differ, so like runs' times can differ severalfold. K-points are counted before symmetry."], "calculated": {"the local density approximation": [{"method": "LDA", "program": "our DFT code", "notes": ["Its PAW files were made for PBE, and in tests two programs' LDA formation energies typically differed by 0.01 eV per atom, and by 0.02 in oxides."], "values": {"formation energy": -1.547}, "vCPU_hours": 0.062, "longest_run": "Our DFT code, LDA single point (28 atoms, 200 k-points): 11 s on 4 vCPUs (AMD EPYC)"}], "GGAs": [{"method": "BLYP", "program": "our DFT code", "values": {"formation energy": -1.203}, "vCPU_hours": 0.083, "longest_run": "Our DFT code, BLYP single point (28 atoms, 32 k-points, spin-polarised): 16 s on 4 vCPUs (AMD EPYC)"}, {"method": "PBE", "program": "VASP 6.6.1", "values": {"formation energy": -1.245}}, {"method": "PBE", "program": "our DFT code", "values": {"formation energy": -1.243}, "vCPU_hours": 0.068, "longest_run": "Our DFT code, PBE single point (28 atoms, 32 k-points, spin-polarised): 11 s on 4 vCPUs (AMD EPYC)"}, {"method": "PBEsol", "program": "our DFT code", "values": {"formation energy": -1.338}, "vCPU_hours": 0.062, "longest_run": "Our DFT code, PBEsol relaxation (28 atoms, 32 k-points, 6 steps): 10 s on 4 vCPUs (AMD EPYC)"}, {"method": "PBEsol", "program": "VASP 6.6.1", "values": {"formation energy": -1.343}}, {"method": "revPBE", "program": "our DFT code", "values": {"formation energy": -1.114}, "vCPU_hours": 0.071, "longest_run": "Our DFT code, revPBE single point with band energies (28 atoms, 32 k-points, bands at 41 k-points): 13 s on 4 vCPUs (AMD EPYC)"}, {"method": "RPBE", "program": "our DFT code", "values": {"formation energy": -1.111}, "vCPU_hours": 0.076, "longest_run": "Our DFT code, RPBE single point (28 atoms, 175 k-points): 15 s on 4 vCPUs (AMD EPYC)"}], "GGAs with dispersion forces": [{"method": "BEEF-vdW", "program": "VASP 6.6.1", "values": {"formation energy": -1.196}}, {"method": "optB86b-vdW", "program": "VASP 6.6.1", "values": {"formation energy": -1.313}}, {"method": "optB88-vdW", "program": "VASP 6.6.1", "values": {"formation energy": -1.33}}, {"method": "PBE+D3", "program": "our DFT code", "values": {"formation energy": -1.301}, "vCPU_hours": 0.069, "longest_run": "Our DFT code, PBE+D3 single point (28 atoms, 175 k-points): 15 s on 4 vCPUs (AMD EPYC)"}, {"method": "rev-vdW-DF2", "program": "VASP 6.6.1", "values": {"formation energy": -1.304}}, {"method": "revPBE+D3", "program": "our DFT code", "values": {"formation energy": -1.231}, "vCPU_hours": 0.071, "longest_run": "Our DFT code, revPBE+D3 single point (28 atoms, 175 k-points): 13 s on 4 vCPUs (AMD EPYC)"}, {"method": "rVV10", "program": "VASP 6.6.1", "values": {"formation energy": -1.332}}, {"method": "vdW-DF-cx", "program": "VASP 6.6.1", "values": {"formation energy": -1.283}}, {"method": "vdW-DF2", "program": "VASP 6.6.1", "values": {"formation energy": -1.273}}, {"method": "vdW-DF3-opt2", "program": "VASP 6.6.1", "values": {"formation energy": -1.337}}], "meta-GGAs": [{"method": "LAK", "program": "VASP 6.6.1", "values": {"formation energy": -1.452}}, {"method": "MS2", "program": "VASP 6.6.1", "values": {"formation energy": -1.22}}, {"method": "revTPSS", "program": "VASP 6.6.1", "notes": ["In our tests this functional took one or more elements, which it isn't run on, to energies that seem too low by over 0.1 eV per atom. A compound could do the same."], "values": {"formation energy": -1.15}}, {"method": "r²SCAN", "program": "our DFT code", "values": {"formation energy": -1.374, "cohesive energy": 3.93}, "vCPU_hours": 0.061, "longest_run": "Our DFT code, r²SCAN single point (28 atoms, 175 k-points): 10 s on 4 vCPUs (Intel Xeon 6975P-C)"}, {"method": "r²SCAN", "program": "VASP 6.6.1", "values": {"formation energy": -1.375, "cohesive energy": 3.92}}, {"method": "r²SCAN", "program": "ABINIT 10.8.3", "notes": ["With this program's PAW files, the formation energies of some oxides, nitrides and fluorides lay 0.04 to 0.07 eV per atom from another program's in tests."], "values": {"formation energy": -1.364}}, {"method": "r²SCAN+D3", "program": "our DFT code", "values": {"formation energy": -1.402}, "vCPU_hours": 0.11, "longest_run": "Our DFT code, r²SCAN+D3 single point (28 atoms, 32 k-points, spin-polarised): 10 s on 4 vCPUs (AMD EPYC)"}, {"method": "r²SCAN+D4", "program": "our DFT code", "values": {"formation energy": -1.403}, "vCPU_hours": 0.15, "longest_run": "Our DFT code, r²SCAN+D4 single point (28 atoms, 32 k-points, spin-polarised): 9 s on 4 vCPUs (AMD EPYC)"}, {"method": "r²SCAN+rVV10", "program": "our DFT code", "values": {"formation energy": -1.411, "cohesive energy": 4.01}, "vCPU_hours": 0.15, "longest_run": "Our DFT code, r²SCAN+rVV10 single point with band energies (28 atoms, 32 k-points, bands at 41 k-points): 40 s on 4 vCPUs (AMD EPYC 7R43)"}, {"method": "SCAN", "program": "VASP 6.6.1", "values": {"formation energy": -1.382}}], "hybrid functionals": [{"method": "B3LYP", "program": "our DFT code", "values": {"formation energy": -1.295}, "vCPU_hours": 0.54, "longest_run": "Our DFT code, B3LYP single point with band energies (28 atoms, 3×3×3 k-mesh, bands at 1 k-point): 54 s on 16 vCPUs (Intel Xeon)"}, {"method": "HSE06", "program": "our DFT code", "values": {"formation energy": -1.299}, "vCPU_hours": 0.23, "H100_GPU_hours": 0.00074, "longest_run": "Our DFT code, HSE06 relaxation (28 atoms, 3×3×3 k-mesh, 5 steps): 21 s on 16 vCPUs (AMD EPYC)"}, {"method": "HSE06", "program": "VASP 6.6.1", "values": {"formation energy": -1.305}}, {"method": "HSE06+D3", "program": "our DFT code", "values": {"formation energy": -1.341}, "vCPU_hours": 0.41, "longest_run": "Our DFT code, r²SCAN+rVV10 single point (28 atoms, 175 k-points): 35 s on 4 vCPUs (AMD EPYC 7R32)"}, {"method": "HSEsol", "program": "our DFT code", "values": {"formation energy": -1.374}, "vCPU_hours": 1.2, "longest_run": "Our DFT code, HSEsol relaxation (28 atoms, 3×3×3 k-mesh, 7 steps): 3.4 min on 16 vCPUs (Intel Xeon)"}, {"method": "PBE0", "program": "our DFT code", "values": {"formation energy": -1.308}, "vCPU_hours": 0.34, "longest_run": "Our DFT code, PBE0 relaxation (28 atoms, 3×3×3 k-mesh, 6 steps): 32 s on 16 vCPUs (AMD EPYC)"}, {"method": "r²SCAN0", "program": "our DFT code", "values": {"formation energy": -1.398}, "vCPU_hours": 0.39, "longest_run": "Our DFT code, r²SCAN0 relaxation (28 atoms, 3×3×3 k-mesh, 7 steps): 39 s on 16 vCPUs (AMD EPYC)"}, {"method": "r²SCANh", "program": "our DFT code", "values": {"formation energy": -1.383}, "vCPU_hours": 0.55, "longest_run": "Our DFT code, r²SCANh relaxation (28 atoms, 3×3×3 k-mesh, 5 steps): 59 s on 16 vCPUs (AMD EPYC)"}]}, "without_a_value": [{"methods": ["AM05 in VASP"], "why": "It ran, and gave no value of this that we count. Its report says: Elemental O couldn't be calculated in AM05, so there is no formation energy."}, {"methods": ["r²SCAN-L in VASP"], "why": "Our set-up doesn't run it."}, {"methods": ["OFR2 in VASP"], "why": "Our set-up doesn't run it."}], "notes_on_the_results": {"notes_on_several_methods": [{"methods": ["PBE+D3", "revPBE+D3", "rVV10", "r²SCAN+D3", "r²SCAN+D4", "HSE06+D3"], "note": "Its formation energy is from fcc In (space group Fm-3m, not its usual form), O₂ molecules and H₂ molecules."}]}}